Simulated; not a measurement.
{"material": "amorphous Al₈₀Zr₂₀ oxide", "family": "amorphous high-κ oxides", "design": {"base": "Al", "second": "Zr", "second_percent": 20, "third": null, "third_percent": 0, "fourth": null, "fourth_percent": 0, "nitrogen": 0}, "nominal_atomic_percent": {"Al": 30.77, "O": 61.54, "Zr": 7.69}, "method": "The learned potential PET-MAD-S 1.6 cooled 6 melts of about 98 atoms (starting temperature 3100 to 4100 K) at 69 to 90 K/ps, with its pressure corrected to DFT's, to 45% of their starting temperature, and then to 300 K in a few ps. r²SCAN+rVV10 then relaxed each glass's atoms and volume at 0 K. Springs kept the hot anions from pairing. So fast a quench leaves more disorder than a real glass has, and the composition may really crystallise or unmix. VASP then calculated the cells in r²SCAN+rVV10 at one k-point, without spin. A cell counts as relaxed if no force is over 0.15 eV/Å. A learned potential proposes how the ions follow a strain or a field, and directions in which it slides are pinned. That can leave one cell's modulus a fifth too high. The moduli are Voigt's averages, an upper bound. Neighbours are counted within 1.32 times the cation's usual distance to its three nearest anions, and their means are over the cations. The mean bond length averages each kind of bond's median. The formation energy is from the elements' crystals and molecules, whose runs had their own cutoff and k-meshes, with no correction. The electrons' responses are plain r²SCAN's. The spectrum is of independent electrons on a finer mesh, with the empty bands raised by HSE06's shift. Tauc's line is fitted where α is 30,000 to 200,000 per cm, and no gap is given where it ends well below the cells' lowest transitions. The index is at 633 nm, from ε∞ in a finite field, with that spectrum's dispersion.", "check_against_measurements": {"summary": "Against measurements on dense films and bulk glasses of oxides and oxynitrides, this method's mean error, and its root-mean-square error in a change, were: density 1% low and 5% (45 cases); Young's modulus 18% low and 21% (29 cases); index 1% high and 3% (34 cases); dielectric constant κ 3% low and 37% (76 cases); Tauc gap 13% low and 23% (31 cases, and 1 with no value). Over amorphous materials of all sorts, they were 1% high and 2% for 50 bond lengths, and 1% high and 13% for 53 coordination numbers. No formation energy or thermal conductivity was compared.", "properties": {"density": {"bar": "met", "least_change_taken_as_resolved": "12%"}, "Young's modulus": {"bar": "missed, with an error in a change of 21% (23% among films), against a bar of 11% and 64% for predicting no change", "least_change_taken_as_resolved": "26%"}, "refractive index": {"bar": "missed, with an error in a change of 4.1% among films, against a bar of 3.5% and 19% for predicting no change", "least_change_taken_as_resolved": "7%"}, "dielectric constant κ": {"bar": "missed, with an error in a change of 37% (45% among films), against a bar of 15% and 90% for predicting no change", "least_change_taken_as_resolved": "57%"}, "Tauc gap": {"bar": "missed, with an error in a change of 23%, against a bar of 9% and 39% for predicting no change", "least_change_taken_as_resolved": "26%"}, "mean bond length": {"bar": "missed, with an error in a change of 2.7% among films, against a bar of 2% and 22% for predicting no change", "least_change_taken_as_resolved": "4%"}, "mean coordination number": {"bar": "missed, with an error in a change of 13% (15% among films), against a bar of 10% and 69% for predicting no change", "least_change_taken_as_resolved": "17%"}}}, "density_g_per_cm3": {"mean": 3.781, "standard_error": 0.047, "cells": 6}, "youngs_modulus_gpa": {"mean": 148.882, "standard_error": 9.153, "cells": 6}, "refractive_index": {"mean": 1.802, "standard_error": 0.011, "cells": 4}, "static_dielectric_constant": {"mean": 12.096, "standard_error": 0.759, "cells": 4}, "tauc_gap_ev": {"mean": 5.562, "standard_error": 0.044, "cells": 4}, "mean_coordination": {"mean": 5.022, "standard_error": 0.072, "cells": 6}, "mean_bond_length_angstrom": {"mean": 1.892, "standard_error": 0.005, "cells": 6}, "formation_energy_ev_per_atom": {"mean": -3.315, "standard_error": 0.006, "cells": 6}, "reuss_lower_bound_on_youngs_modulus_gpa": 131.778, "neighbours": {"Al": {"O": {"number": 4.678, "median_distance_angstrom": 1.811}}, "O": {"Al": {"number": 2.339, "median_distance_angstrom": 1.811}, "Zr": {"number": 0.8, "median_distance_angstrom": 2.13}}, "Zr": {"O": {"number": 6.4, "median_distance_angstrom": 2.13}}}, "spectrum": {"note": "Near and below the gap it includes the defect states that so fast a quench leaves.", "photon_energy_ev": [4.6, 5.1, 5.6, 6.1, 6.6, 7.1, 7.6, 8.1, 8.6], "epsilon_2": [0.0, 0.0, 0.029, 0.213, 0.67, 1.324, 1.872, 2.153, 2.455]}, "notes_on_the_results": {"remarks": ["HSE06's highest filled and lowest empty levels at Γ, which may be a defect's, lie 5.71, 5.28, 5.25, 5.62 eV apart in the cells. It puts the six levels on each side of the gap 1.22 eV further apart, on average, than r²SCAN does.", "Tauc's line is fitted to the cells' mean r²SCAN spectrum of independent electrons, raised by that much, where α is 30,000 to 200,000 cm⁻¹. α first reaches 10,000 cm⁻¹ at 5.80 eV and 100,000 cm⁻¹ at 6.60 eV.", "The cells' own indices are 1.785, 1.789, 1.835, 1.797, and those cells' mean density is 3.776 g/cm³."]}, "run_times": ["melt and quench on the learned potential PET-MAD-S 1.6, 3 runs (99 atoms): 5,628 to 5,799 s each on 4 vCPUs (Intel Xeon).", "r²SCAN+rVV10 relaxation in VASP, 6 runs (96 to 99 atoms): 187 to 523 s each on 16 vCPUs (AMD EPYC).", "r²SCAN response to a field in VASP, 4 runs (96 to 99 atoms): 640 to 1,398 s each on 16 vCPUs (AMD EPYC, Intel Xeon).", "r²SCAN+rVV10 force constants in VASP, 4 runs (96 to 99 atoms): 363 to 1,020 s each on 16 vCPUs (AMD EPYC, Intel Xeon).", "r²SCAN+rVV10 elastic constants in VASP, 6 runs (96 to 99 atoms): 525 to 881 s each on 16 vCPUs (AMD EPYC, Intel Xeon).", "HSE06 levels in VASP, 4 runs (96 to 99 atoms): 138 to 170 s each on 16 vCPUs (AMD EPYC).", "r²SCAN optical spectrum in VASP, 4 runs (96 to 99 atoms): 312 to 599 s each on 16 vCPUs (AMD EPYC).", "melt and quench on the learned potential PET-MAD-S 1.6 (with VASP's single points, to correct its pressure), 3 runs (96 atoms): 6,686 to 6,760 s each on 4 vCPUs (AMD EPYC)."]}